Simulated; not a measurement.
{"formula": "SrTaGe3", "space_group": "P6_3/mmc", "property": "plasma frequency and Fermi velocity", "method": {"name": "r²SCAN", "program": "The DFT code and BoltzTraP2 26.3.1", "known_error": "In our tests on 28 metals, its plasma frequencies missed the measured ones by 13% in the median and were mostly too high, most of all in the magnets Fe and FeSn, at 1.7 and 2.6 times the measured."}, "notes": ["BoltzTraP2 interpolated the bands from 576 irreducible k-points. The sums over the Fermi surface are at 300 K, without spin–orbit coupling. The plasma frequency is Drude's, unscreened. All electrons are taken to have one mean free path λ, which isn't calculated. Correlations that make electrons heavier are left out."], "structure": {"cell": {"a": 6.381, "c": 5.974}, "sites": [["Sr", "2c", "1/3", "2/3", 0.25], ["Ta", "2a", 0, 0, 0], ["Ge", "6h", 0.801, 0.602, 0.25]], "relaxed_in": "r²SCAN", "starting_structure": "a calculated one from the Alexandria database"}, "values": {"plasma_frequency_eV": 3.26, "rms_fermi_velocity_1e5_m_per_s": 6.1, "resistivity_times_mean_free_path_1e-16_ohm_m2": 29.6, "lowest_plasma_frequency_eV": 2.85, "highest_plasma_frequency_eV": 3.45, "resistivity_times_mean_free_path_along_best_axis_1e-16_ohm_m2": 27.6, "resistivity_times_mean_free_path_along_worst_axis_1e-16_ohm_m2": 34.6}, "ground_state": {"method": "r²SCAN", "program": "dft", "energy_above_hull_meV_per_atom": 46, "magnetic_order": "none"}, "notes_on_the_results": {"notes": ["The plasma frequency is 3.45 eV in the ab plane and 2.85 along c, with a root mean square of 3.26. On their own k-mesh, these sums have 0.23 states per eV and atom at the Fermi level.", "The resistivity times λ is 27.6 × 10⁻¹⁶ Ω m² in the ab plane and 34.6 along c, with a harmonic mean of 29.6."]}, "run_times": {"this_property": ["r²SCAN single point with band energies (10 atoms, 252 k-points, bands at 50 k-points): 17 s on 4 vCPUs (AMD EPYC).", "r²SCAN single point with band energies, 6 runs (10 atoms, 252 k-points): from 10 s (bands at 96 k-points) to 20 s (bands at 320 k-points) on 16 vCPUs (AMD EPYC), summing to 92 s.", "BoltzTraP2, band interpolation and Boltzmann transport, 4 runs (10 atoms, 4 bands): from 4 s (96 irreducible k-points) to 10 s (576 irreducible k-points) on 4 vCPUs (AMD EPYC), summing to 26 s.", "Together these used 27 vCPU-minutes."]}}